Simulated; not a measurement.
{"formula": "V5Cr", "space_group": "Cmmm", "property": "Bader charges", "method": {"name": "r²SCAN, with Bader's analysis of the density", "program": "our DFT code", "known_error": "In our tests on over 100 crystals, our DFT code's and VASP's mean charges of an element differed by 0.01 e in the median, and by about 0.3 e at most, in perchlorates, where our DFT code's match a calculation with all the electrons."}, "notes": ["Sites are numbered by element in the order of the structure's list, and are given only where an element's atoms differ by 0.05 e or more.", "A Bader charge is not an oxidation state: in a salt it's usually smaller, and in an alloy it also counts how the atoms share the space.", "Our own script averages the atoms' charges, and gives any maximum of the density on a bond between two like atoms of a non-metal or metalloid to those atoms.", "Electrons between the atoms, as in an electride, count as an atom's unless the density has a maximum there.", "The remaining notes are on the crystal's structure and ground state.", "r²SCAN puts the magnetic metals Cr, Fe and Co too low in energy beside many of their compounds, so one that has been made can seem unstable, most of all where that element is among its competing phases.", "r²SCAN can give a metal moments that are too large, or that the real one lacks, and can choose the wrong order."], "structure": {"cell": {"a": 4.146, "b": 12.751, "c": 2.958}, "sites": [["V", "2a", 0, 0, 0], ["V", "4i", 0, 0.3379, 0], ["V", "4j", 0, 0.1696, 0.5], ["Cr", "2c", 0.5, 0, 0.5]], "relaxed_in": "r²SCAN", "starting_structure": "a calculated one from the Alexandria database"}, "values": {"mean_charges_e": {"V": 0.12, "Cr": -0.61}, "charges_of_unlike_sites_e": {"V1": 0.28, "V2": 0.12, "V3": 0.05}, "mean_basin_volumes_Å3": {"V": 12.7, "Cr": 14.6}}, "ground_state": {"method": "r²SCAN", "program": "our DFT code", "energy_above_hull_meV_per_atom": 16, "magnetic_order": "ferrimagnetic"}, "run_times": {"this_property": ["Our DFT code, r²SCAN single point with Bader charges (6 atoms, 1,056 k-points, spin-polarised): 1.7 min on 4 vCPUs (AMD EPYC)."]}}